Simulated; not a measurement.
{"formula": "LaAs2", "space_group": "Cc", "property": "point defect", "of": {"defect": "La vacancy", "site": ["La", "4a", 0.3898, 0.1973, 0.2067]}, "method": {"name": "r²SCAN supercell at one k-point, searched from several starting structures in PBEsol, corrected for its size, and set against HSE06's band edges", "program": "VASP 6.6.1, with our DFT code for the band edges and the permittivity, and pydefect 0.10.1 for the correction"}, "notes": ["Two or more of the vacancy's holes can bond the anions around it in many ways, and the search began from few of those. In our tests on cations' vacancies a wider one lowered some states by over 1 eV, and changed the stable charges of 25 of 38, mostly by adding a positive one low in the gap. So at the charges that hold that many holes the energy may be too high, and a stable charge or a level may be missing or wrong. Whether a charge more positive than −2 is stable isn't known, since that turns on an energy that this method can't give."], "caution": "Some of these results are doubtful; see the notes after them.", "values": {"host_band_gap_eV": 1.05, "stable_charges": null, "transition_levels": [{"charges": "-2/-3", "above_valence_band_eV": null, "below_conduction_band_eV": null}], "formation_energy_with_fermi_level_at_valence_band_top_eV": {"-2": null, "-3": 3.8}, "formation_energy_with_fermi_level_in_mid_gap_eV": 2.22, "growth_for_these_energies": {"favours_the_defect": "most", "chemical_potentials_from_elements_at_0_K_eV": {"La": -3.71}, "in_equilibrium_with": ["elemental As"]}, "opposite_growth": {"chemical_potentials_from_elements_at_0_K_eV": {"La": -3.64}, "in_equilibrium_with": ["solid LaAs from the Materials Project"], "adds_to_formation_energy_eV": 0.07}}, "structure": {"cell": {"a": 12.981, "b": 14.556, "c": 9.155, "beta": 134.81}, "sites": [["La", "4a", 0, 0.0405, 0], ["La", "4a", 0.1048, 0.4584, 0.304], ["La", "4a", 0.1833, 0.2218, 0.6023], ["La", "4a", 0.3898, 0.1973, 0.2067], ["As", "4a", 0.0803, 0.1286, 0.7864], ["As", "4a", 0.2029, 0.3772, 0.0967], ["As", "4a", 0.2926, 0.1274, 0.4276], ["As", "4a", 0.3136, 0.0256, 0.6752], ["As", "4a", 0.3201, 0.3735, 0.9687], ["As", "4a", 0.3947, 0.3725, 0.6937], ["As", "4a", 0.479, 0.1188, 0.9879], ["As", "4a", 0.4858, 0.2477, 0.6289]], "relaxed_in": "r²SCAN", "starting_structure": "a measured one from the Crystallography Open Database"}, "ground_state": {"method": "r²SCAN", "program": "our DFT code", "energy_above_hull_meV_per_atom": 0, "magnetic_order": "none"}, "notes_on_the_results": {"notes": ["Charges from +3 to −3 were calculated, in a supercell of 48 atoms whose images lie 9.8 Å apart. There, at one mean-value k-point, away from Γ, VASP relaxed 18 defect structures with PBEsol, and then, with r²SCAN, the best at each charge that the defect held. A relaxation stops, often at its first step in the second functional, once it is predicted to gain under 4 meV more in the first or 8 meV in the second, and that gain is counted. One that runs out of steps may have up to 50 meV left. The size correction (after Kumagai and Oba) uses a static permittivity of 25 to 26 by axis. Of three sites it is on the one that is lowest at a charge of +1, by 0.03 and 0.24 eV in PBEsol. Its other charges were started only there, and on another site its levels may differ. Of the four sites that La has, only three were calculated.", "Aligned by the mean electrostatic potential, HSE06's valence-band top lies 0.16 eV below r²SCAN's, and its conduction-band bottom 0.09 eV above r²SCAN's, whose gap is 0.80 eV with the supercell's settings. Unless it is said below, a deep level stays put while those edges move, so its depth changes by that edge's shift.", "The level (−2/−3) isn't settled: at a charge of −2, its hole might trap itself in so polar a crystal, and no distortion that would trap it was calculated. It isn't known whether the defect can turn positive. At a charge of −1 the hole has a wide orbital made of the band's own states, so that hole's energy is counted from the valence-band top, and moves with it from r²SCAN to HSE06.", "At a charge of −1, its 9 nearest As (at first 3.06 to 3.34 Å away) move by up to 0.1 Å outwards and 0.8 Å inwards. At a charge of −3, its 9 nearest As (at first 3.06 to 3.34 Å away) move by up to 0.2 Å outwards and 0.1 Å inwards.", "Much of the conduction-band bottom lies on La, whose 4f levels r²SCAN misplaces, so the defect's levels are less sure than usual.", "These further numbers aren't settled. States at a charge of 0 and −2 aren't counted, since a carrier might trap itself more deeply. If they are counted, then by r²SCAN's own states, at +1, 0, −1, −2 and −3, (0/−2) lies 0.32 eV above the valence-band top, the metastable (0/−1) lies 0.36 eV above the valence-band top and (−2/−3) lies 0.30 eV below the conduction-band bottom. A carrier in a wide orbital is counted from its band edge there, and moves with it from r²SCAN to HSE06. The energy of so spread a hole depends on the cell. At its one k-point, the perfect crystal's highest filled level lies 0.19 eV below the valence-band top. The formation energy in mid-gap is then 2.00 eV, under the conditions of growth that favour the defect most.", "These numbers aren't settled, and are only for information. The charges that came out stable are 0, −1 and −3. With the Fermi level at the valence-band top, the formation energy came out at 2.76 eV or less at a charge of 0, 2.77 eV at −1 and 3.66 eV or less at −2. A bound isn't a run's energy, but that of the next charge with a weakly bound carrier added. Counted from the valence-band top, the runs put the level (−1/−3) at 0.51 eV.", "The size correction reaches 1.6 eV, so the energy at a charge of −3 is less sure.", "Another form of this crystal is 1 meV per atom lower, so this one may be unstable to a distortion that this supercell can't hold.", "The remaining notes are on the crystal's structure and ground state.", "At its size, the gap in r²SCAN is typically 20 to 40% too narrow, by our tests, and can be under half the real one."], "on_the_method": {"known_error": "This sort of defect wasn't checked systematically, but donors' levels deeper than 0.1 eV were 0.4 eV from measured ones on average, and anion vacancies' 0.6 eV; formation energies were 0.5 eV off for Schottky and Frenkel pairs, nearly all in halides, and a like calculation of neutral oxygen vacancies was 0.8 eV off."}}, "run_times": {"this_property": ["Our DFT code, r²SCAN single point (24 atoms, 16 k-points): 32 s on 4 vCPUs (Intel Xeon).", "Our DFT code, HSE06 single point with band energies (24 atoms, 3×3×3 k-mesh, bands at 3 k-points): 11 min on 32 vCPUs (Intel Xeon).", "Our DFT code, r²SCAN single point with band energies (24 atoms, 36 k-points, bands at 4 k-points): 29 s on 16 vCPUs (Intel Xeon).", "Our DFT code, r²SCAN DFPT Γ-point phonons, permittivity and Born charges with their ground state (24 atoms, 48 k-points, further k-points of its own for the field's response): 14 min on 16 vCPUs (Intel Xeon).", "pydefect, finite-size charge corrections, 21 runs: 2 to 4 s each on 4 vCPUs, summing to 45 s.", "Its runs, timed or not, include those on the perfect crystal, and any on an element, but not those behind its hull of competing phases."]}}